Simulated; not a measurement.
{"formula": "MnFeO(BO3)", "space_group": "Pnma", "property": "magnetic ground state among collinear orders", "method": {"name": "r²SCAN+U (U = 1.7 eV on Mn and 2.5 eV on Fe)", "program": "dft", "known_error": "On oxides and halides with a U in our tests, it told rightly whether a magnet has a net moment or is an antiferromagnet in 158 of 184, missed measured ordered moments by 0.3 μB on average, and gave an order to 10 of 11 that really have none. Its competing phases and elements may have used any of our builds. Put on one zero, their energies agreed within 0.13 meV per atom in nine of ten, but about one magnetic run in fifty ended in another state."}, "notes": ["The moments are spins alone, and a site's is that within a sphere whose radius is about 0.4 of its atom's shortest bond.", "A label such as O2 counts that element's sites, in the structure's order.", "In our tests on oxides, the gap in r²SCAN with a U missed measured ones by 0.5 eV on average, and was about as often too wide as too narrow."], "caution": "Some of these results are doubtful; see the notes after them.", "structure": {"cell": {"a": 9.55, "b": 3.158, "c": 9.453}, "sites": [["Mn", "4c", 0.0976, 0.25, 0.1823], ["Fe", "4c", 0.116, 0.25, 0.5641], ["B", "4c", 0.1733, 0.25, 0.8678], ["O", "4c", 0.0047, 0.25, 0.3842], ["O", "4c", 0.0326, 0.25, 0.8729], ["O", "4c", 0.2432, 0.25, 0.7387], ["O", "4c", 0.2495, 0.25, 0.9941]], "relaxed_in": "r²SCAN+U (U = 1.7 eV on Mn and 2.5 eV on Fe)", "starting_structure": "a calculated one from the Materials Project"}, "values": {"magnetic_order": "ferrimagnetic", "kind_of_order_is_decided_in_this_method": true, "net_moment_μB_per_formula_unit": 0.0, "site_moments_μB": {"Mn": 4.13, "Fe": -3.97, "O2": 0.03, "O1": -0.32, "O4": -0.08}, "list_of_orders": [{"order": "the ground state's order (spins opposed in none of the Fe–Fe pairs at 2.98 Å, all of the Fe–Mn pairs at 3.35 Å and all at 5.77 Å)", "energy_meV_per_magnetic_atom": -68}, {"order": "spins opposed in none of the Fe–Fe pairs at 2.98 Å, half of the Fe–Mn pairs at 3.35 Å and none at 5.77 Å", "energy_meV_per_magnetic_atom": -63}, {"order": "spins opposed in half of the Fe–Fe pairs at 2.98 Å, half of the Fe–Mn pairs at 3.35 Å and all at 5.77 Å", "energy_meV_per_magnetic_atom": -63}, {"order": "spins opposed in all of the Fe–Fe pairs at 2.98 Å, none of the Fe–Mn pairs at 3.35 Å and none at 5.77 Å", "energy_meV_per_magnetic_atom": -42}, {"order": "parallel spins", "energy_meV_per_magnetic_atom": 0}]}, "ground_state": {"method": "r²SCAN+U", "program": "dft", "energy_above_hull_meV_per_atom": 10}, "notes_on_the_results": {"notes": ["By their coarse meshes of k-points, the list's energies can be several meV off.", "The crystal's relaxation began in space group Pm with 28 atoms in the primitive cell, and ended within 0.03 Å of the higher symmetry of space group Pnma.", "Spins are parallel out to 3.16 Å, and opposed in all of the Fe–Mn pairs at 3.35 Å and in all at 3.52 Å.", "This is the lowest state found from 54 collinear starts. The list's distances and energies, per Mn or Fe atom, are from rougher runs with fewer k-points, on the structure relaxed from parallel spins. With the two compared states relaxed and with the full k-points, this state lies 80 meV per Mn or Fe atom below parallel spins. The list leaves out further states, from −62 up."]}}